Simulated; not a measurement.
{"formula": "Mg3Zr2In3", "space_group": "Pmmm", "property": "Bader charges", "method": {"name": "r²SCAN, with Bader's analysis of the density", "program": "our DFT code", "known_error": "In our tests on over 100 crystals, our DFT code's and VASP's mean charges of an element differed by 0.01 e in the median, and by about 0.3 e at most, in perchlorates, where our DFT code's match a calculation with all the electrons."}, "notes": ["Sites are numbered by element in the order of the structure's list, and are given only where an element's atoms differ by 0.05 e or more.", "A Bader charge is not an oxidation state: in a salt it's usually smaller, and in an alloy it also counts how the atoms share the space.", "Our own script averages the atoms' charges, and gives any maximum of the density on a bond between two like atoms of a non-metal or metalloid to those atoms.", "Electrons between the atoms, as in an electride, count as an atom's unless the density has a maximum there."], "structure": {"cell": {"a": 4.416, "b": 4.465, "c": 8.687}, "sites": [["Mg", "1a", 0, 0, 0], ["Mg", "2s", 0.5, 0, 0.2465], ["Zr", "2r", 0, 0.5, 0.2544], ["In", "1c", 0, 0, 0.5], ["In", "1f", 0.5, 0.5, 0], ["In", "1h", 0.5, 0.5, 0.5]], "relaxed_in": "r²SCAN", "starting_structure": "a calculated one from the Alexandria database"}, "values": {"mean_charges_e": {"Mg": 1.35, "Zr": 0.23, "In": -1.5}, "charges_of_unlike_sites_e": {"Mg1": 1.22, "Mg2": 1.41, "In1": -1.15, "In2": -2.18, "In3": -1.17}, "mean_basin_volumes_Å3": {"Mg": 7.9, "Zr": 25.1, "In": 32.5}}, "ground_state": {"method": "r²SCAN", "program": "our DFT code", "energy_above_hull_meV_per_atom": 9, "magnetic_order": "none"}, "notes_on_the_results": {"notes": ["The remaining notes are on the crystal's structure and ground state.", "The crystal lies 9 meV per atom above another structure of this formula, one built by analogy with a form of Zr₂Zn₃Ga₃, in space group Pmmm too but with its atoms arranged differently."]}, "run_times": {"this_property": ["Our DFT code, r²SCAN single point with Bader charges (8 atoms, 540 k-points): 40 s on 4 vCPUs (AMD EPYC)."]}}